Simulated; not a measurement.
{"formula": "Nb5Cr4Ru", "space_group": "P4/mmm", "property": "magnetic moments under pressure", "method": {"name": "r²SCAN, from cells of slightly less and more volume with the shape and atoms relaxed, at 0 K", "program": "dft", "known_error": "In our tests of r²SCAN on three strongly magnetic metals, the net moment's fall with pressure was within 12% of the measured one in two of them, but three times too small in YFe₂, and in 29 crystals whose d ln m/d ln V was 1 or more, another meta-GGA found no magnetic order in half, and typically differed by a factor of two in the rest."}, "notes": ["The remaining notes are on the crystal's structure and ground state.", "r²SCAN puts the magnetic metals Cr, Fe and Co too low in energy beside many of their compounds, so one that has been made can seem unstable, most of all where that element is among its competing phases.", "r²SCAN can give a metal moments that are too large, or that the real one lacks, and can choose the wrong order."], "caution": "The crystal's structure or ground state is in some doubt; see the notes after the results.", "values": {"log_moment_slope_with_log_volume": 5.22, "hydrostatic_bulk_modulus_GPa": 197}, "structure": {"cell": {"a": 3.107, "c": 15.592}, "sites": [["Nb", "1a", 0, 0, 0], ["Nb", "2g", 0, 0, 0.1997], ["Nb", "2g", 0, 0, 0.3953], ["Cr", "2h", 0.5, 0.5, 0.0993], ["Cr", "2h", 0.5, 0.5, 0.2992], ["Ru", "1d", 0.5, 0.5, 0.5]], "relaxed_in": "r²SCAN", "starting_structure": "a guess, made by putting other elements into a known structure and scaling its cell"}, "ground_state": {"method": "r²SCAN", "program": "dft", "energy_above_hull_meV_per_atom": 142, "magnetic_order": "ferromagnetic", "kind_of_order_is_decided_in_this_method": false}, "notes_on_the_results": {"notes": ["With 2% less and more volume (steps of 0.02 in ln V), and the shape and atoms relaxed, in the same magnetic order, the pressure changes by +4.13 and −3.76 GPa, which is a bulk modulus of 197 GPa. Each 1% of volume changes a by 0.33% and c by 0.34%.", "The integral of the spin density's size, which is 0.60 μB per atom, changes by −10.06% when squeezed and by +10.80% when stretched, so d ln m/d ln V is 5.22. The net moment changes by −0.131 and +0.116 μB per formula unit.", "The remaining notes are on the crystal's structure and ground state.", "The magnetic order is undecided, since the lowest states are too close to rank with confidence."]}, "run_times": {"this_property": ["r²SCAN relaxation in a fixed cell, 5 runs (10 atoms, 576 k-points, spin-polarised): from 19 s (1 step) to 46 s (3 steps) on 16 vCPUs (Intel Xeon), summing to 2.5 min."]}}